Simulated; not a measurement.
{"formula": "TaAs2", "space_group": "C2/m", "property": "barrier to an atom's migration", "of": {"atom": "As", "mechanism": "vacancy", "path": "the easiest"}, "method": {"name": "r²SCAN in a supercell, on paths from nudged elastic bands in the learned potential PET-MAD", "program": "The DFT code, with UPET 0.3.1 and ASE 3.30 for the paths", "known_error": "For vacancies in eight pure metals in our tests, plain r²SCAN missed measured barriers by 0.12 eV on average."}, "notes": ["The barrier is the least energy, above the lowest form of one isolated vacancy, at which the hops that were found join into an endless path. The energy to make the vacancy, its binding to other defects, and zero-point motion are left out.", "The supercell has 48 atoms and repeats every 9.4 Å, with the crystal's lattice held. The vacancy is neutral, since the crystal is a metal.", "The potential's own figures come from structures that the learned potential PET-MAD relaxed and DFT didn't. The potential was trained on r²SCAN.", "Within one search, any second potential only recalculates the energies, with no atom moved, and its figures aren't given here.", "An element's sites are numbered in the order in which the structure lists them.", "The search follows a limited number of forms and hops, and can miss a lower path.", "Fixed settings of the search for hops, unless a run says otherwise: BFGS relaxes the defect's forms to 0.015 eV/Å or for 150 steps, whichever comes first. Each hop is first relaxed halfway along, in up to 5 of the roomiest ways past the atoms in between. Only hops that may bear on a barrier, and a few more, get a band, by one of those ways. Another way gets one only if its middle lies below that band's top, so a lower way can be missed. A band starts with 5 to 9 images between its ends, and has springs of 1 eV/Å² and the improved tangent. FIRE moves it to 0.3 eV/Å or for 25 steps, and then, with its top image climbing and looser limits for the others, to 0.04 eV/Å or for 80 steps. A band that passes a resting place is split there. A top image that hasn't settled is then moved on its own, by BFGS. A hop is given up if its ends relax to other places, if over 0.12 eV/Å is left on its top image, or if an atom jumps over 2.2 Å between images. In a larger cell BFGS relaxes each form and saddle to 0.01 eV/Å or for 110 steps, with a saddle kept from moving along its unstable mode, or along its band if none is found. It counts as lost there if its fastest atom's distance to one of its 4 nearest neighbours changes by over 0.3 Å. Any band still running 120 minutes into the search is stopped, and so is any relaxation at 180 minutes.", "Fixed settings of the denser bands in PET-MAD: up to 12 hops that still have no saddle, and may decide the easiest path or the barrier that was asked for, get such bands from two starts, and keep the lower. Those have 7 to 35 images between their ends, whatever number the run has set, and springs of 5 eV/Å². FIRE moves them whole for up to 250 steps, and only then do their top images climb, by BFGS. They are given up 220 minutes into the search, and in this potential the search's other two limits on time are 180 minutes longer than usual.", "Fixed settings of DFT's correction of a hop: it takes up to 10 quasi-Newton steps, which start from the potential's force constants and move no atom over 0.2 Å. They end once the next is predicted to change the energy by under 0.02 eV, or 0.06 after the last that is allowed, and that change is added. A saddle whose first forces reach 0.15 eV/Å (rms) is also tested by a step off it, if any step is left.", "The values leave out spin–orbit coupling."], "caution": "Some of these results are doubtful; see the notes after them.", "values": {"barrier_eV": 0.84, "path_crosses_the_crystal": "in the ab plane", "hops_calculated_in_DFT": [{"between": "As1 and As1", "length_Å": 2.87, "saddle_above_the_lowest_form_eV": 0.84}], "neighbours_of_the_moving_atom": {"at_the_limiting_saddle": "2 Ta at 2.44 Å and 2 As at 2.73 Å", "nearest_other_atom_there": "Ta at 3.32 Å", "nearest_Ta_there_had_they_not_moved": "2.25 Å", "nearest_Ta_when_it_is_on_its_lattice_site": "3 at 2.67 Å"}, "by_the_learned_potential_alone": {"barrier_without_size_correction_eV": null, "energies_along_the_limiting_hop_without_size_correction_eV": [0.0, 0.3, 0.68, 0.84, 0.7, 0.32, 0.02], "limiting_hop_bows_by_Å": 0.0}}, "structure": {"cell": {"a": 9.365, "b": 3.417, "c": 7.799, "beta": 119.76}, "sites": [["Ta", "4i", 0.1574, 0, 0.1962], ["As", "4i", 0.1399, 0, 0.5279], ["As", "4i", 0.4055, 0, 0.1058]], "relaxed_in": "r²SCAN", "starting_structure": "a calculated one from the Materials Project"}, "ground_state": {"method": "r²SCAN", "program": "dft", "energy_above_hull_meV_per_atom": 0, "magnetic_order": "none"}, "notes_on_the_results": {"notes": ["As the potential relaxes it in this supercell, without DFT, the vacancy is lowest at As1. It is 0.32 eV higher at As2.", "The path that was followed crosses the crystal along b. With other hops, which only the potential followed here and puts no higher than the limiting one, a path crosses the crystal in the ab plane. Only hops between As's own sites were tried, though in an alloy a path through another element's may be lower.", "The barrier isn't corrected for the strain between the defect and its periodic copies, which is often worth 0.1 eV. The potential's correction, from a cell of 288 atoms (16.6 Å), wasn't applied, since its energies shift there against each other by up to 0.27 eV, which is more than strain would explain, so the cell's size may matter more than usual. With the larger cell's energies, the potential's own barrier would go from 0.84 to 1.09 eV. No elastic band was run there, and its forms and saddles were only relaxed again, so one of them may have turned into another.", "On the potential's vacancy and saddle, r²SCAN found forces of 0.19 eV/Å (rms). Relaxing them in r²SCAN moved atoms by up to 0.20 Å. That took 1 step for the vacancy and 1 step for the saddle.", "Of 12 candidate hops, the potential has a finished band for 8. The search dropped 1 of the 12 beforehand, for lying over about 5 eV halfway or for sliding to another resting place. With no correction for the cell's size, it has the limiting hop's top at 0.84 eV. The lowest hops that this calculation left to the potential are one from As1 to As1, of 2.43 Å in the ac plane, with its top at 0.79 eV; one from As2 to As2, of 2.96 Å along [1 0 −1], at 1.18 eV; one from As2 to As2, of 3.06 Å, at 1.87 eV. Those with no finished band include one from As1 to As1, of 4.19 Å, whose roughly relaxed middle lies at 3.22 eV.", "No barrier is given for all three directions, since the lowest path that was found between As's own sites needs a hop of 3.38 Å, while Ta's lie 2.66 Å from them, so that a cycle of jumps through those, which isn't tried, may be lower.", "The potential's own barrier has no value, since the top of a hop that may decide the barrier changes from 0.84 to 1.09 eV between supercells of 48 and 288 atoms. Taken as they stand, its energies give 0.84 eV in this supercell."]}, "run_times": {"this_property": ["The learned potential PET-MAD, relaxations and nudged elastic bands for a vacancy's hops, then single points of the smaller cell in PET-OMat (47 atoms, at least 8 paths, minima and saddles relaxed again with 287 atoms): 5.8 min on 16 vCPUs (AMD EPYC).", "The learned potential PET-MAD, finite-difference Hessian to precondition DFT's steps, 2 runs (47 atoms): 58 s each on 4 vCPUs (AMD EPYC).", "r²SCAN single point, 5 runs (47 atoms, 75 k-points): 72 s to 2.1 min each on 16 vCPUs (AMD EPYC), summing to 7.2 min.", "Together these used 3.6 vCPU-hours."]}}